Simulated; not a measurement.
{"formula": "Na2GaPuBr6", "space_group": "R3", "property": "orbital make-up of the electronic states", "method": {"name": "r²SCAN+U (U = 1 eV on Pu), with Löwdin's projections of the states", "program": "dft", "known_error": "We haven't tested it with a U on an f shell, and without a U another choice of orbitals often changes a share by 10 to 60% of itself, and typically moves a centre by 0.1 eV, or by 0.3 for an early metal's d and 0.7 for a metal's p."}, "notes": ["The DFT code projects the states on free atoms' orbitals, made orthogonal by Löwdin's method, and our own script averages over energy, so counts and shares are approximate.", "A shell's centre is the mean energy of the middle 80% of its filled states, over all its element's atoms, and its marks are the means around their 10% and 90% points. Its count includes its share of the bonds, so a formally empty shell has one too.", "Energies are from the valence-band top, and states are counted down to −12 eV, or −17 for Ga 4s, Ga 4p, Pu 6d and Br 4p. A shell may have gaps between its marks, so its centre is a mean and needn't be a level. Weight in a distant band can pull a mark far out, and the centre too.", "The U lowers the filled states of the shell that it acts on and raises the empty ones, so these figures depend on its size.", "In reality the 5f states of Pu are much changed by spin–orbit coupling and by correlation, which are left out, so their figures are only a rough guide.", "The shares of the highest filled and the lowest empty state are means over any states that are degenerate with them. Those within 0.3 eV can differ, since a flatter band nearby can outweigh that state.", "The rest of the states lies in shells that aren't named, such as most elements' outer s, or in no orbital, as between the atoms. Most metals' empty p shells aren't projected on, so their neighbours' counts and shares take in part of that weight.", "The d shell of Pu is wide enough to take in part of the neighbours' states, so its weight in the filled states can be too high.", "These states are calculated without spin–orbit coupling, which would split Br 4p.", "The remaining notes are on the crystal's structure and ground state.", "r²SCAN+U can choose the wrong magnetic order, or give one to a crystal that really has none."], "caution": "The crystal's structure or ground state is in some doubt; see the notes after the results.", "structure": {"cell": {"a": 7.47, "c": 20.446}, "sites": [["Na", "3a", 0, 0, 0], ["Na", "3a", 0, 0, 0.4898], ["Ga", "3a", 0, 0, 0.1943], ["Pu", "3a", 0, 0, 0.6831], ["Br", "9b", 0.0214, 0.7115, 0.5925], ["Br", "9b", 0.0181, 0.3395, 0.7558]], "relaxed_in": "r²SCAN+U (U = 1 eV on Pu)", "starting_structure": "a calculated one from the Alexandria database"}, "values": {"filled_shells": {"Ga 4s": {"electrons_per_atom": 1.9, "centre_eV": -2.99, "lower_mark_eV": -4.6, "upper_mark_eV": -0.3}, "Ga 4p": {"electrons_per_atom": 0.9, "centre_eV": null, "lower_mark_eV": null, "upper_mark_eV": -1.7}, "Pu 6d": {"electrons_per_atom": 1.9, "centre_eV": null, "lower_mark_eV": null, "upper_mark_eV": -1.9}, "Pu 5f": {"electrons_per_atom": 5.2, "centre_eV": -0.75, "lower_mark_eV": -2.1, "upper_mark_eV": -0.2}, "Br 4p": {"electrons_per_atom": 5.4, "centre_eV": -2.16, "lower_mark_eV": -3.2, "upper_mark_eV": -1.3}}, "shares_within_0.3_eV_of_the_valence_band_top_percent": {"Pu 5f": 63, "Br 4p": 23, "Ga 4s": 12, "Pu 6d": 1, "the rest": 1}, "shares_within_0.3_eV_of_the_conduction_band_bottom_percent": {"Pu 5f": 92, "Br 4p": 6, "Ga 4p": 1, "the rest": 1}, "shares_of_the_highest_filled_state_percent": {"Br 4p": 46, "Pu 5f": 25, "Ga 4s": 25, "Pu 6d": 1, "the rest": 3}, "shares_of_the_lowest_empty_state_percent": {"Pu 5f": 93, "Br 4p": 5, "Ga 4p": 1, "the rest": 1}, "other_spins_edge_below_the_valence_band_top_eV": 0.23, "other_spins_edge_above_the_conduction_band_bottom_eV": 1.69, "top_and_bottom_have_opposite_spins": false}, "ground_state": {"method": "r²SCAN+U", "program": "dft", "energy_above_hull_meV_per_atom": 51, "magnetic_order": "ferromagnetic", "kind_of_order_is_decided_in_this_method": false}, "notes_on_the_results": {"notes": ["Part of Ga 4p lies far down, among the s bands, which pull its lower mark down to −14.2 eV, and can pull its centre too, which comes out at −4.08 eV, so neither is given as a value.", "Part of Pu 6d lies far down, among the s bands, which pull its lower mark down to −14.4 eV, and can pull its centre too, which comes out at −4.71 eV, so neither is given as a value.", "The remaining notes are on the crystal's structure and ground state.", "The ground state's moments on plutonium are the spins alone, without the orbital moments that spin–orbit coupling brings. The real moments on plutonium, and their order, may be quite different, or they may vanish.", "The magnetic order is undecided, since the lowest states are too close to rank with confidence. The spins lie 7.5 Å or more apart and hardly couple, so they would be paramagnetic at all but the lowest temperatures.", "The gap depends on the order: in r²SCAN+U and on the same k-points, another state, with opposed spins and no net moment, has a gap that is 0.10 eV wider.", "An order of the f orbitals shifts atoms by up to 0.03 Å, which is averaged out in the structure that is given.", "The electrons with a U may settle in several states, and this is the lowest that a search found in this cell."]}, "run_times": {"this_property": ["r²SCAN+U single point with density of states (10 atoms, 4×4×4 k-mesh, 648-point k-mesh for the density of states, spin-polarised): 3.8 min on 16 vCPUs (Intel Xeon)."]}}